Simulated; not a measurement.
{"formula": "EuO", "space_group": "Fm-3m", "property": "relaxed structure and ground state", "method": {"name": "revPBE+D3", "program": "dft", "in_general": "The crystal is relaxed with density functional theory in a plane-wave PAW code, using revPBE+D3, with spin. That is revPBE, a GGA functional, with the D3(BJ) correction for dispersion forces. DFT starts from a learned potential's guess (PET-MAD or PET-OMat) where that lies near the starting structure, and from the starting structure too where the guess goes far. A few collinear magnetic orders are tried wherever a moment survives, and the relaxation keeps the starting symmetry unless such an order lowers it. All this is at 0 K, for perfectly ordered crystals, without zero-point energy, spin–orbit coupling or a Hubbard U.", "caveats": ["The ground state's runs didn't search the filling of the open d or f shell, so a state of lower energy, perhaps with a gap, may have been missed."]}, "notes": ["Eu's 4f electrons are in the valence. Functionals often place such levels poorly, and we haven't tested revPBE+D3 on them."], "structure": {"cell": {"a": 5.021}, "sites": [["Eu", "4a", 0, 0, 0], ["O", "4b", 0.5, 0.5, 0.5]], "relaxed_in": "revPBE+D3", "starting_structure": "a measured one from the Crystallography Open Database", "before_relaxation": {"space_group": "Fm-3m", "cell": {"a": 5.144}, "sites": [["Eu", "4a", 0, 0, 0], ["O", "4b", 0.5, 0.5, 0.5]]}}, "values": {"volume_Å3_per_atom": 15.82, "density_g_per_cm3": 8.82, "formation_energy_eV_per_atom": -2.871, "band_gap_eV": 0.0, "magnetic_order": "ferromagnetic", "net_spin_moment_μB_per_formula_unit": 6.97, "largest_atomic_spin_moment_μB": 6.58}, "measured": ["Measured at an unlisted temperature: a = 5.144 Å (Wyckoff, Crystal Structures, volume 1, 1963; COD 9008633). The relaxed volume is 7.0% smaller."], "notes_on_the_results": {"notes": ["Relaxed EuO: space group Fm-3m, 2 atoms in the primitive cell, 15.82 Å³ per atom, 8.82 g/cm³", "Neighbours: Eu has 6 O at 2.51 Å [EuO₆ octahedron]. O has 6 Eu at 2.51 Å. The shortest Eu–Eu distance is 3.55 Å.", "Formation energy: −2.871 eV per atom, from bcc Eu (space group Im-3m, antiferromagnetic in revPBE+D3) and O₂ molecules.", "Magnetism: ferromagnetic, with a net moment of 6.97 μB per formula unit (μ₀M = 2.567 T). The pairs that O bridges at over 140° are Eu–O–Eu at 5.02 Å (180°). The moments within atomic spheres, whose radii are about 0.4 of each atom's shortest bond and so grow with it, are Eu 6.58, O −0.09 μB.", "This is the lowest state found from six collinear starts. On the structure relaxed from parallel spins, rougher runs with fewer k-points give the states these energies in meV per Eu, by the share of Eu–Eu pairs that are opposed: parallel, 0; 1/4 at 3.55 Å and half at 5.02 Å, +16.9; 1/3 at 3.55 Å and 1/3 at 5.02 Å, +23; 2/3 at 3.55 Å and none at 5.02 Å, +44; half at 3.55 Å and all at 5.02 Å, +55. With each relaxed and with the full k-points, the best other state of short period lies 43 meV per Eu higher. An order that turns over less often, as with two layers up and two down, or unevenly, as with one spin in four, lies closer to parallel spins, at +16.1 meV per Eu with the full k-points, but isn't counted as the best other state. The list leaves out further states, from +56 up.", "Band gap (revPBE+D3): none, so it is a metal. The density of states at the Fermi level, averaged over about 0.1 eV, is 0.57 per eV per atom. Its spin polarisation is 84%, in favour of the majority spin."]}, "run_times": {"this_calculation": ["revPBE+D3 single point, 7 runs (spin-polarised): from 1 s (2 atoms, 7×7×7 k-mesh) to 17 s (8 atoms, 128 k-points, light settings) on 4 vCPUs (Intel Xeon), summing to 45 s.", "revPBE+D3 single point (8 atoms, 2,000 k-points, spin-polarised): 25 s on 16 vCPUs (Intel Xeon).", "revPBE+D3 relaxation, 4 runs (spin-polarised): from 9 s (2 atoms, 14×14×14 k-mesh, 4 steps) to 32 s (4 atoms, 576 k-points, 5 steps) on 4 vCPUs (Intel Xeon), summing to 71 s.", "revPBE+D3 relaxation, 2 runs (spin-polarised): 36 s (4 atoms, 3,380 k-points, 4 steps) and 40 s (8 atoms, 432 k-points, 6 steps) on 16 vCPUs (Intel Xeon).", "revPBE+D3 single point with band energies (2 atoms, 20×20×20 k-mesh, bands at 232 k-points, spin-polarised): 8 s on 4 vCPUs (Intel Xeon).", "s-dftd3, D3 dispersion energies at several volumes (2 atoms): 1 s on 4 vCPUs (AMD EPYC).", "Together these used 35 vCPU-minutes."]}}